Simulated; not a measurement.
{"material": "amorphous SiO₂/largely crystalline HfO₂ with an oxide layer of 75% Ti and 25% Lu", "family": "dipole layers between amorphous silica and largely crystalline hafnia", "design": {"dopant": "Ti", "codopant": "Lu", "share": 25}, "added_cations_1e14_per_cm2": {"Lu": 1.81, "Ti": 5.44}, "method": "Learned potentials made this structure. NEP89 quenched the two films, and PET-MAD relaxed them, and then, with every mass set to 25 u, melted the middle of the stack at 5000 K, held it at 3200 K for 4.5 ps, cooled it to 1400 K in 9 ps and then to 100 K, and relaxed it. r²SCAN in our DFT code at 500 eV (PAW, Γ point, dipole correction) then relaxed it for up to 12 steps, towards 0.12 eV/Å. Atoms tagged 0 stayed where the potentials put them, and those tagged 2 moved as one body. The undoped stacks' and crystalline oxides' values were calculated beforehand in our DFT code, with the same PAW files. A threshold shift is the vacuum step of a blank, which is the same stack with a layer of HfO₂, less this stack's.", "check_against_measurements": {"summary": "This method missed its check against measured shifts twice. At first, against the stack with no layer, only three of La, Al, Y, Mg and Sc had the right sign, where four were asked. The blank was brought in after that, and Ti, Ta, Sr and three lanthanides were tried, the last with Y standing in for them in the melt. Differences between layers were then 0.32 V off (root mean square), where 0.25 was allowed and predicting no change gives 0.44. Against the blank, ten of the 11 shifts were too negative, and two of the three measured as positive weren't reproduced. The most negative shift was about twice the largest reported for it, and for the four new elements with negative measured shifts, differences were no better than predicting none. So the check supports a large change's direction, and not its size. Most measured doses are unknown, and two values are inferred from abstracts. The other elements, and the gap, thickness and energy, are unchecked.", "properties": {"threshold shift": {"bar": "missed, with differences between layers 0.32 V off, where 0.25 was allowed and predicting no change gives 0.44, and two of three measured positive shifts not reproduced", "least_change_taken_as_resolved": "0.75 V"}}}, "limits": "There is no silicon channel, gate metal or fixed charge, and the layer was put at the interface by hand. The potentials have no explicit long-range electrostatics. PET-MAD's energies favour large dipoles more than r²SCAN's do, so it probably exaggerates differences between layers. The slab's free faces can set its gap. The melt's height is fixed by an assumed volume for each oxide, which the added thickness mostly repeats.", "zero_of_the_shifts": "The blank only adds HfO₂ to HfO₂, which should shift nothing, yet its vacuum step lies 0.26 ± 0.05 V from that of the stack with no layer, for an unknown cause. So the zero of these shifts is unsure by about that much, and those from the blank were mostly more negative than the measured ones. This layer's mean shift is negative from the blank and positive from the stack with no layer, so the calculation doesn't show which way it moves a threshold.", "cells": 126, "threshold_shift_V": {"mean": -0.099, "standard_error": 0.064}, "added_thickness_angstrom": {"mean": 2.477, "standard_error": 0.022}, "slab_gap_r2SCAN_plus_HSE06_opening_eV": {"mean": 4.259, "standard_error": 0.03}, "energy_per_cation_from_crystalline_oxide_eV": {"mean": 0.121, "standard_error": 0.03}, "single_cells_shifts_V": [-0.02, -0.66, 0.09, -1.75, -0.39, 0.02, 0.22, -0.61, -0.97, -0.72, -0.93, -1.24, -0.44, -1.08, -0.49, -0.49, -1.57, 0.12, 0.34, -0.17, 0.17, 0.95, -0.56, 0.22, -0.6, 0.67, -0.21, 0.14, 0.17, -0.17, 0.11, -0.47, -0.53, 0.26, 1.09, 0.05, -0.7, -1.51, 0.73, -0.28, 0.78, 0.48, -0.71, -0.31, -0.56, 0.31, 0.55, 0.3, 0.24, -0.47, -1.05, 0.54, 0.81, 1.57, 1.04, 0.12, -0.33, 0.39, 1.07, -0.88, -1.35, -0.08, 0.3, 0.28, -0.58, -0.11, -0.06, 0.09, -0.08, 0.29, -2.01, 0.81, -0.15, 0.8, 0.04, 0.16, 0.54, -0.33, -0.53, -1.3, 0.4, -0.39, -0.51, -0.19, -1.82, -0.01, 0.08, 0.04, -0.65, 0.48, 0.15, 1.4, 0.61, 0.74, -0.22, -0.12, -0.39, -1.15, -0.58, -0.38, -0.12, 1.0, -0.21, 0.29, -0.19, 0.96, 0.35, -0.13, 0.0, -1.45, 0.14, -0.09, 0.05, 0.1, -0.46, -0.96, -0.4, -0.38, -0.88, 0.36, 2.28, 0.62, -1.0, 0.63, 1.01, -0.93], "report": "Means over 126 cells, each ± its standard error. Learned potentials melted, quenched and relaxed them, and r²SCAN relaxed their middles further.\nLeft out: 2 because the gap was under 0.2 eV.\nThreshold shift from the blank: −0.10 ± 0.06 V. Single cells scatter by 0.72 V, with quartiles of −0.52, −0.08 and +0.30 V.\nThat is a dipole of −0.04 ± 0.02 D for each added cation, counted positive where the hafnia's side is positive.\nFrom the stack with no layer, the shift would be +0.17 ± 0.07 V. The check against measurements didn't settle which zero is better. The two zeros give opposite signs here.\nFormal ionic charges on the same atoms, with no electronic screening, would give −0.43 ± 0.30 V from the blank.\nIn 4 of the cells, HSE06 at fixed atoms moves the shift by −0.04 ± 0.02 V. That isn't included.\nNo measured shift was compared for Lu.\nMeasured with Ti alone, in other stacks: about +0.25 V for 1 nm of its oxide (Maeng et al., Applied Physics Letters 96, 082905, 2010).\nLu: effective coordination number 5.1, with Lu–O bonds of 2.19 Å. Of its oxygens, 42% also bind Si and 52% Hf. Its depths have a standard deviation of 1.8 Å.\nTi: effective coordination number 4.3, with Ti–O bonds of 1.87 Å. Of its oxygens, 33% also bind Si and 56% Hf. Its depths have a standard deviation of 1.8 Å.\nAgainst the stack with no layer, Si–O–Si bridges change by −2.3 ± 0.2 a cell, and oxygens on just one Si by +4.8 ± 0.5. Against the blank, whose HfO₂ itself opens about two bridges, they change by −0.3 ± 0.2 and +0.7 ± 0.4.\nThickness added to the stack with no layer: +2.48 ± 0.02 Å. The melt was held 2.40 Å taller, by an assumed 33.1 Å³ for each added cation with its oxygen, so this thickness mostly repeats an input.\nGap of the whole slab: 4.26 ± 0.03 eV, against 5.09 in the blank. It is r²SCAN's mean of 3.00 eV, plus the 1.26 eV that HSE06 adds in 4 of the cells.\nIn r²SCAN the highest filled state lies 93% on O, with 31% in the two unmelted outer layers. In r²SCAN the lowest empty state lies 75% on Ti, 21% on O, with 1% in the two unmelted outer layers. A state's shares are as our DFT code divides it among the atoms, and another division would give other shares.\nEnergy to take in a cation from Lu₂O₃ (space group 206, relaxed in r²SCAN in VASP) and TiO₂ (space group 136, relaxed in r²SCAN in VASP): +0.12 ± 0.03 eV. It includes what the fast quench leaves in the glass.\nr²SCAN's root mean square force on the melted atoms was 0.17 eV/Å before it relaxed them. The largest force left in a cell has a median of 0.10 eV/Å, and is at most 17.54.", "run_times": ["melt and quench of 2 cells with the learned potential PET-MAD, 64 runs (167 atoms): 2,076 to 5,847 s each on 4 vCPUs (AMD EPYC, Intel Xeon).", "r²SCAN relaxation in our DFT code, 128 runs (167 atoms): 122 to 1,165 s each on 16 vCPUs (AMD EPYC, Intel Xeon).", "HSE06 single point in our DFT code, 4 runs (167 atoms): 754 to 1,381 s each on 16 vCPUs (Intel Xeon)."]}